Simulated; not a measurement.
{"formula": "Na5HgF8", "space_group": "I-4", "property": "electric field gradients and quadrupole couplings", "method": {"name": "r²SCAN", "program": "dft", "known_error": "These runs use the DFT code's usual PAW data, as the ground state did."}, "notes": ["The gradients are for atoms at rest. Vzz is the tensor's principal value of largest size. A coupling is the size of eQVzz/h, for the isotope's tabulated quadrupole moment Q (Stone, IAEA, INDC(NDS)-0833, 2021). A site's number counts its element's sites in the structure's order.", "Spin–orbit coupling is left out, which can move the gradients at and beside Hg. In our tests it moved some heavy elements' by next to nothing, and Bi's in Bi₂Se₃ by over half.", "We haven't compared a gradient at Hg with measurement, so the known error doesn't cover it.", "The gradients are those of the magnetic state, whose order, uneven filling of the orbitals or slight distortion can give a site a gradient or an asymmetry that the structure's symmetry forbids. Where it makes a site's atoms differ, the largest is given. An NQR line leaves out the hyperfine field of that order, which would split it.", "The remaining notes are on the crystal's structure and ground state.", "r²SCAN can choose the wrong magnetic order, or give one to a crystal that really has none."], "structure": {"cell": {"a": 6.896, "c": 7.048}, "sites": [["Na", "2a", 0, 0, 0], ["Na", "8g", 0.1225, 0.2686, 0.6234], ["Hg", "2c", 0, 0.5, 0.25], ["F", "8g", 0.045, 0.199, 0.3023], ["F", "8g", 0.0808, 0.3161, 0.9417]], "relaxed_in": "r²SCAN", "starting_structure": "a calculated one from the Alexandria database"}, "values": {"sites": {"Na1": {"Vzz_1e21_V_per_m2": 1.42, "asymmetry": 0.0, "isotope": "23Na", "quadrupole_coupling_size_MHz": 3.56, "highest_NQR_line_MHz": 1.78}, "Na2": {"Vzz_1e21_V_per_m2": 0.92, "asymmetry": 0.61, "isotope": "23Na", "quadrupole_coupling_size_MHz": 2.32, "highest_NQR_line_MHz": 1.23}, "Hg": {"Vzz_1e21_V_per_m2": -9.76, "asymmetry": 0.01, "Vzz_axis": "along c", "isotope": "201Hg", "quadrupole_coupling_size_MHz": 91.3, "highest_NQR_line_MHz": 45.7}, "F1": {"Vzz_1e21_V_per_m2": 17.0, "asymmetry": 0.02}, "F2": {"Vzz_1e21_V_per_m2": 2.88, "asymmetry": 0.36}}}, "ground_state": {"method": "r²SCAN", "program": "dft", "energy_above_hull_meV_per_atom": 46, "magnetic_order": "antiferromagnetic"}, "notes_on_the_results": {"notes": ["The remaining notes are on the crystal's structure and ground state.", "At its size, the gap in r²SCAN is typically 20 to 40% too narrow, by our tests, and can be under half the real one."]}, "run_times": {"this_property": ["r²SCAN single point with electric field gradients (28 atoms, 128 k-points, spin-polarised): 20 s on 16 vCPUs (Intel Xeon)."]}}